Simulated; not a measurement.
{"title": "A matched pair for the selective deposition of P-doped Si: PH₂(tBu), with no inhibitor, on H-terminated Ge and on SiO₂", "precursor": "PH₂(tBu) [(tert-butyl)phosphine]", "series": ["Selective deposition: PH₂(tBu) [(tert-butyl)phosphine], with no inhibitor, on two surfaces. The first is each member in turn, and the second is amorphous SiO₂ with 4.1 OH per nm²", "Selective deposition: each precursor, with no inhibitor, on two surfaces. The first is Ge(100)-(2×1), with one H on each dimer atom, and the second is amorphous SiO₂ with 4.1 OH per nm²"], "method": "Plane-wave PAW DFT, on periodic slabs. Learned potentials quenched any glass and proposed the poses and paths, and r²SCAN+rVV10 refined the lowest, so it gives the structures, bond lengths and charges. The other functionals' energies are single points on those structures, with hybrids only where the slab has a gap. A lower pose or path may exist, and only a few sorts of first reaction were searched.", "known_errors": "Such calculations failed our test of whether they predict a measured selectivity. A kinetic rule, which we fixed beforehand, turned their energies into a call of growth on one surface, on the other, or with no selectivity. It was right for 22 of 50 published cases (44%), where always saying “no selectivity” is right for 25. Of the 25 selective cases it got 6 and had 3 backwards, and it called 9 of the other 25 selective. Where all the functionals agreed it was right for 19 of 38. On 24 further cases it got 11, as does that same guess. This tests the slabs, the energies and that rule together, and says nothing of any one energy's accuracy. The simpler comparisons of rates that are given here weren't tested themselves, and neither they nor the methods' agreement should be read as a forecast of whether or where a film grows. Each surface is one small, ideal patch, which is taken to stay as it is. A rate is that of the most reactive site that was found, however scarce, so a face with few such sites can seem as reactive as one with many. Steps, grain boundaries, dirt, later reactions, the precursor's decomposition in the gas and the growth of nuclei are left out, so a ratio of first steps' rates isn't a film's selectivity. This method's transition states missed our check against measurements: r²SCAN+rVV10 put 18 of 19, mostly of small molecules on silicon and metals, lower against the gas than experiments do, and was off by 0.38 eV on average (76% of their mean size, or 3.7 decades in a rate at 250 °C), and rev-vdW-DF2 by 0.30 eV (59%). A second check judged r²SCAN+rVV10's mean errors by pass marks that we fixed beforehand. Its measurements are mostly of small molecules, and its desorptions mostly of weakly bound ones, near 200 K. The 55 free-energy barriers to desorption from metals were 22% off, mostly too high, which passes, but is no better than guessing one value for all (rev-vdW-DF2 was 30% off, mostly too low, and misses). Without Au and Ag r²SCAN+rVV10's error is 32%, which would miss. The 31 on bare oxides and graphite were 18% off, which passes (rev-vdW-DF2 was 29% off, and misses). The 20 prefactors of desorption were 1.5 decades off, mostly too high, which only just passes, but is no better than guessing one value for all. The 16 free-energy barriers to a first reaction on metals were 26% off, mostly too low, which misses (rev-vdW-DF2 was 26% off, mostly too low, and misses). The 14 free-energy barriers to a layer's decomposition on metals were 51% off, mostly too high, which misses, and is no better than guessing one value for all (rev-vdW-DF2 was 50% off, and misses). The worst was four times too high, in a perfect layer that left its fragments no free site, and 3 more layers gave no value. The 10 chances that a precursor reacts at a collision were 4.2 decades off, too high in 8, which misses, and is no better than guessing one value for all (rev-vdW-DF2 was 4.0 decades off, too high in 8, and misses). About half of those references are our estimates from the dose that saturates a face, whereas the calculation is for its best site. The 12 chances that H₂ or CH₄ reacts at a collision with a metal were 1.6 decades off, too high in 12, which passes (rev-vdW-DF2 was 1.0 decades off, too high in 10, and passes). The 43 full layers' densities were 27% off, which misses. On metals the outcome was right for 42 of 43 molecules that react on heating, and 18 of 27 that leave whole, which misses. Another 5 of its slowest cases hadn't ended. No rate was checked for a precursor of Mo, Ru or Hf, on a native oxide, or for any precursor on a layer. Our H-terminated Ge(100) is taken to keep all its H, but a dimer's loss of H₂ costs only 1.3 eV on average in r²SCAN+rVV10. So a hot face has some bare dimers, whose reactions are left out, and can outweigh those that are given. The SiO₂ slab isn't in its lowest form. The values here count from the slab as it was prepared, unless they say otherwise.", "definitions": "Energies are electronic ones, in eV, with no zero-point term. A binding energy, a top and a reaction energy count from the surface and the molecule apart, and are negative where they lie lower. A reaction's top is its highest saddle, or what stands in for one, and its products may lie higher still. Its barrier is that top above the whole molecule's bound state, as it's given. No barrier was searched between that state and the gas or a path's start, so the desorption barrier is taken as the binding's size. A reaction's values are those of the site where its path was followed, and its product may lie lower at another. A table of the fastest reaction's rates takes each method's own fastest at each temperature. A star marks what is bound to the surface, and ·H a molecule or ligand that has taken up a hydrogen.", "rates": {"about": "Rates are by transition-state theory, from each named method's energies on r²SCAN+rVV10's structures, with a value for each temperature. The spread is the range of the methods' logarithms. rev-vdW-DF2 and optB88-vdW are close kin, so their agreement shows little. Gases are ideal, with their translation, rigid rotation, symmetry number and spin. Calculated vibrations are r²SCAN+rVV10's harmonic ones, of the whole molecule and of the surface's light atoms that it engages. A small imaginary one counts as real, and any under 50 cm⁻¹ is raised to that. Estimated vibrations come from a rule of ours, which turns a gas's rigid motions into soft vibrations and is fitted to calculated ones, so their prefactors are only typical ones. On 919 calculated states, most of them outside that fit, it misses the free energy's thermal part by 12% on average (about 13-fold in a rate at 280 °C), and by far more with bulky ligands, so it's shifted to match a like calculated state where there is one. Every site is taken to cover 0.2 nm², to match the calculated one, to ignore its neighbours and to trap each molecule that strikes it while it's empty. Desorption follows from that by detailed balance. “At once” marks a constant over kT/h, about 10¹³ s⁻¹, where this theory fails and no spread is given. A reaction's rate is how fast an unreacted site is converted for good, if that were its only reaction. A product can fall back until its by-product leaves, or until a further step uses it up, which is assumed to take a second. Only the time that a site spends unreacted is counted, so a rate can exceed that step's. The rate includes the wait for a molecule, so it can't exceed the collisions, and methods that all reach that limit may still differ on the barrier. Tunnelling, other conformers and a weakly bound molecule's free gliding are left out, so the spread isn't the whole error. These are single steps on an ideal face, and not rates of growth.", "celsius": [400, 500, 600], "pressures_Pa": {"precursor": 10}}, "surfaces": {"H-terminated Ge": {"is": "Ge(100)-(2×1), with one H on each dimer atom", "slab's_band_edges_from_the_vacuum_eV": {"r²SCAN+rVV10": {"highest_filled": -4.93, "lowest_empty": -3.54}, "HSE06-D3(BJ)": {"highest_filled": -5.11, "lowest_empty": -3.32}}}, "SiO₂": {"is": "amorphous SiO₂ with 4.1 OH per nm²", "note": "This is one patch of 1.5 nm² of one glass, whose sites differ from each other and from other patches'. It has strained small rings, and hollows about 5 Å deep.", "slab's_band_edges_from_the_vacuum_eV": {"r²SCAN+rVV10": {"highest_filled": -8.15, "lowest_empty": -1.93}, "HSE06-D3(BJ)": {"highest_filled": -9.09, "lowest_empty": -1.75}}}}, "precursor_on_the_clean_surfaces": {"H-terminated Ge": {"cell": "1.28 nm², 80 atoms before the gas, 2×2 k-points and 510 eV", "whole_molecule": {"held_by": "no bond or hydrogen bond, going by distances", "shortest_distances_Å": {"its P to the face's H": 2.98}, "binding_energy_eV": {"r²SCAN+rVV10": -0.34, "rev-vdW-DF2": -0.32, "optB88-vdW": -0.44, "HSE06-D3(BJ)": -0.48, "ωB97M-V": -0.45, "spread": "0.16 eV (47%)"}, "vibrations": "calculated", "desorption": {"log10_rate_constant_per_second": {"r²SCAN+rVV10": ["at once", "at once", "at once"], "rev-vdW-DF2": ["at once", "at once", "at once"], "optB88-vdW": ["at once", "at once", "at once"], "HSE06-D3(BJ)": ["at once", "at once", "at once"], "ωB97M-V": ["at once", "at once", "at once"]}}}, "fastest_reaction_by_r²SCAN+rVV10_at_500_C": {"equation": "Ge–H* + PH₂(tBu) → Ge–PH(tBu)* + H₂", "sort": "exchange of its H with the face's Ge–H", "lengths_at_its_top_Å": {"Ge–H, parting": 1.86, "P–H, parting": 1.6, "H–H, forming": 1.09, "P–Ge, forming": 2.61}, "barrier_eV": {"r²SCAN+rVV10": 1.9, "rev-vdW-DF2": 1.75, "optB88-vdW": 1.81, "HSE06-D3(BJ)": 1.96, "ωB97M-V": 2.44, "spread": "0.69 eV (36%)"}, "reaction_energy_with_the_by_product_in_the_gas_eV": {"r²SCAN+rVV10": -0.47, "rev-vdW-DF2": -0.5, "optB88-vdW": -0.62, "HSE06-D3(BJ)": -0.59, "ωB97M-V": -0.45, "spread": "0.17 eV (36%)"}, "desorption_barrier_of_the_by_product_eV": {"r²SCAN+rVV10": 0.03, "rev-vdW-DF2": 0.05, "optB88-vdW": 0.06, "HSE06-D3(BJ)": 0.07, "ωB97M-V": 0.05, "spread": "0.04 eV"}, "vibrations": "calculated and estimated"}, "other_reactions": [{"equation": "PH₂(tBu) → PH(tBu)* + H*", "r²SCAN+rVV10": {"reaction_energy_eV": -0.37}, "notes_on_the_results": {"doubts": ["At 500 °C its product mostly falls back."]}}, {"equation": "Ge–H* + PH₂(tBu) → Ge–tBu* + PH₃", "doubts": ["Some of these results are doubtful; see the notes after them."], "r²SCAN+rVV10": {"reaction_energy_with_the_by_product_in_the_gas_eV": -0.33}, "notes_on_the_results": {"doubts": ["Its top is a constrained structure, and no saddle."]}}, {"equation": "PH₂(tBu) → PH₂* + tBu*", "doubts": ["Some of these results are doubtful; see the notes after them."], "r²SCAN+rVV10": {"reaction_energy_eV": 1.03}, "notes_on_the_results": {"doubts": ["At 500 °C its product mostly falls back.", "Another proposed path, which might be lower, came to nothing in DFT.", "A stretch of its way has no located saddle, and a higher one may lie there."]}}]}, "SiO₂": {"cell": "1.45 nm², 101 atoms before the gas, 1×1 k-points and 540 eV", "whole_molecule": {"held_by": "1 hydrogen bond between its P and the face's H", "shortest_distances_Å": {"its P to the face's H": 2.24}, "bader_charge_of_the_bound_molecule_e": 0.1, "binding_energy_eV": {"r²SCAN+rVV10": -0.85, "rev-vdW-DF2": -0.81, "optB88-vdW": -1.03, "HSE06-D3(BJ)": -0.98, "ωB97M-V": -0.84, "spread": "0.22 eV (26%)"}, "vibrations": "calculated", "desorption": {"log10_rate_constant_per_second": {"r²SCAN+rVV10": [11.2, 11.9, 12.4], "rev-vdW-DF2": [11.5, 12.1, 12.6], "optB88-vdW": [9.8, 10.7, 11.3], "HSE06-D3(BJ)": [10.2, 11.0, 11.6], "ωB97M-V": [11.3, 11.9, 12.4], "spread": [1.7, 1.4, 1.3]}}}, "fastest_reaction_by_r²SCAN+rVV10_at_500_C": {"equation": "O–H* + PH₂(tBu) → O–PH(tBu)* + H₂", "sort": "exchange of its H with the face's O–H", "lengths_at_its_top_Å": {"O–H, parting": 1.17, "P–H, parting": 1.74, "H–H, forming": 1.06, "P–O, forming": 2.0}, "barrier_eV": {"r²SCAN+rVV10": 2.81, "rev-vdW-DF2": 2.65, "optB88-vdW": 2.74, "HSE06-D3(BJ)": 2.92, "ωB97M-V": 3.02, "spread": "0.37 eV (13%)"}, "reaction_energy_with_the_by_product_in_the_gas_eV": {"r²SCAN+rVV10": -0.39, "rev-vdW-DF2": -0.42, "optB88-vdW": -0.6, "HSE06-D3(BJ)": -0.42, "ωB97M-V": -0.38, "spread": "0.22 eV (56%)"}, "desorption_barrier_of_the_by_product_eV": {"r²SCAN+rVV10": 0.07, "rev-vdW-DF2": 0.05, "optB88-vdW": 0.08, "HSE06-D3(BJ)": 0.07, "ωB97M-V": 0.07, "spread": "0.03 eV"}, "vibrations": "calculated and estimated"}, "other_reactions": [{"equation": "O–H* + PH₂(tBu) → O–PH₂* + isobutane", "r²SCAN+rVV10": {"reaction_energy_with_the_by_product_in_the_gas_eV": -0.38}, "notes_on_the_results": {"doubts": ["No path was found."]}}, {"equation": "PH₂(tBu) → C₄H₁₀P* + H*, by P–H scission, with the H going to the face's O, opening one of the face's Si–O bonds", "doubts": ["Some of these results are doubtful; see the notes after them."], "r²SCAN+rVV10": {"reaction_energy_eV": 0.43}, "notes_on_the_results": {"doubts": ["At 500 °C its product mostly falls back.", "Another proposed path, which might be lower, came to nothing in DFT.", "A path with a saddle 0.29 eV lower was passed over, for its poorer product or its other stages."]}}]}}, "comparison": {"about": "These are calculated steps on ideal slabs, and no forecast of whether or where a film grows, even where the methods agree. A rule that we built on such steps called 22 of 50 published cases of selective deposition rightly (44%), where always saying “no selectivity” gets 25. What follows comes from the same states as the rates above. The precursor's uptake is how often an empty site gains it for at least a second. Where the bound molecule stays that long, every collision is assumed to count, less any that a calculated saddle before that state turns back. Otherwise it's the collisions times the chance of its likeliest reaction that leaves its central atom there. It has a range where a product can fall back or carry that atom off, or where the whole molecule, if it ignored its neighbours, would fill most sites but leaves within a second, as the further step that uses that state up takes a second or no time. Where r²SCAN+rVV10 has a by-product leave within that second, its calculated exit is the further step, and gives no range.", "log10_of_the_precursor's_uptake_on_H-terminated Ge_over_that_on_SiO₂": {"r²SCAN+rVV10": ["3.3 to 10.3", "2.6 to 9.1", "2.4 to 8.2"], "rev-vdW-DF2": ["3.1 to 10.1", "2.8 to 8.9", "2.6 to 8.0"], "optB88-vdW": ["3.0 to 10.0", "2.7 to 8.9", "3.5 to 8.0"], "HSE06-D3(BJ)": ["3.8 to 10.9", "2.5 to 9.6", "2.4 to 8.7"], "ωB97M-V": ["5.7 to 10.2", "3.4 to 9.0", "1.6 to 8.1"], "spread": [2.7, 0.9, 1.9]}, "at_500_C": "By r²SCAN+rVV10, on H-terminated Ge the precursor is taken up by reacting (Ge–H* + PH₂(tBu) → Ge–PH(tBu)* + H₂), at about 10^-10 s⁻¹, or at about 10^-5 s⁻¹ if the product of another path (PH₂(tBu) → PH(tBu)* + H*), which can fall back, is used up at once. On H-terminated Ge every H is taken to stay, but some may leave as H₂ at this temperature, and the uptake at the freed atoms, which is left out, could be far faster and so overturn any lead of the other face's. On SiO₂ the precursor is taken up by reacting (O–H* + PH₂(tBu) → O–PH(tBu)* + H₂), at under 10^-10 s⁻¹. On SiO₂ a reaction whose path wasn't found could be faster. Its calculated uptake is at least tenfold faster on H-terminated Ge by all 5 methods. It's under 10^-4 s⁻¹ on both by r²SCAN+rVV10, rev-vdW-DF2, HSE06-D3(BJ) and ωB97M-V."}, "run_times": {"about": "Measured hours of all the calculations that this pair draws on, most of which other records share. A card is a GPU.", "programs": ["dft", "dft", "PET-MAD-S 1.6.0", "simple-dftd3 1.7"], "r²SCAN+rVV10": {"core_hours": 297.0}, "rev-vdW-DF2": {"core_hours": 15.15}, "optB88-vdW": {"core_hours": 17.96}, "HSE06-D3(BJ)": {"core_hours": 102.0}, "ωB97M-V": {"core_hours": 326.43, "card_hours": 0.01}, "searches, and other runs": {"core_hours": 266.2, "card_hours": 0.3}}}